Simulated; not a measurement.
{"material": "amorphous In₆₄Zn₃₆ oxide", "nominal_atomic_percent": {"In": 27.59, "O": 56.9, "Zn": 15.52}, "how_its_cells_were_made": "The learned potential PET-MAD-S 1.6 cooled 6 melts of about 101 atoms (starting temperature 3200 to 3600 K) at 70 to 80 K/ps, with its pressure corrected to DFT's, to 45% of their starting temperature, and then to 300 K in a few ps. VASP, in r²SCAN+rVV10 without spin, then relaxed each glass's atoms and volume at 0 K. Springs kept the hot anions from pairing. So fast a quench leaves more disorder than a real glass has, and the composition may really crystallise or unmix.", "cell": "Number 2 of 6. One cell's values scatter about the glass's.", "atoms_in_the_cell": {"In": 28, "O": 57, "Zn": 15}, "structure": {"method": "A learned potential's quench, last relaxed in r²SCAN+rVV10 by our DFT code.", "cubic_cell_side_angstrom": 10.917, "positions_angstrom": {"In": [[10.09, 7.9, 1.52], [0.85, 7.29, 7.15], [6.03, 0.96, 5.26], [4.61, 4.37, 10.52], [9.07, 3.04, 5.6], [2.11, 1.48, 10.41], [0.94, 4.77, 10.71], [5.2, 10.2, 2.53], [7.53, 5.47, 0.34], [10.51, 10.19, 9.87], [9.32, 2.55, 0.11], [1.72, 1.63, 5.61], [7.46, 0.7, 8.32], [8.88, 5.43, 8.25], [6.8, 8.62, 6.08], [3.71, 9.42, 5.3], [4.19, 1.36, 7.92], [8.29, 10.57, 1.51], [0.19, 2.12, 2.75], [5.71, 1.34, 0.02], [3.35, 2.89, 2.3], [6.73, 2.93, 2.77], [2.21, 10.04, 1.8], [9.68, 10.64, 6.55], [10.85, 2.46, 8.2], [1.94, 7.83, 10.31], [5.99, 4.14, 7.64], [2.49, 4.59, 7.84]], "O": [[3.36, 6.25, 3.53], [5.5, 5.98, 0.7], [6.72, 4.29, 9.58], [2.07, 8.77, 6.33], [3.34, 10.24, 3.45], [0.27, 3.3, 6.3], [9.74, 1.07, 1.6], [1.97, 1.43, 1.6], [8.62, 6.45, 1.92], [10.87, 1.32, 9.97], [0.64, 0.59, 7.16], [7.6, 2.09, 4.48], [7.46, 10.59, 6.39], [9.05, 1.71, 7.26], [5.62, 0.06, 9.06], [0.67, 8.69, 8.73], [8.93, 9.19, 2.93], [6.05, 2.08, 7.17], [5.76, 9.85, 4.55], [4.37, 5.28, 8.55], [8.1, 3.74, 1.35], [4.17, 2.38, 9.8], [6.89, 7.68, 7.98], [0.7, 6.67, 0.76], [4.77, 7.81, 6.24], [10.05, 3.6, 3.88], [2.13, 3.17, 4.05], [3.12, 2.89, 6.79], [10.84, 3.71, 1.26], [9.86, 3.96, 9.41], [5.2, 3.03, 1.25], [3.76, 0.46, 6.04], [2.82, 0.14, 8.94], [7.68, 7.2, 4.8], [8.97, 10.01, 8.48], [1.64, 3.26, 9.27], [1.36, 9.91, 10.89], [6.26, 8.62, 1.69], [5.08, 4.9, 5.85], [7.84, 4.54, 6.59], [0.31, 0.69, 4.32], [1.52, 6.08, 9.04], [2.85, 4.4, 0.82], [4.04, 8.05, 9.63], [10.16, 8.89, 5.63], [0.04, 6.2, 3.73], [0.76, 8.77, 2.67], [7.77, 1.24, 10.35], [9.08, 9.17, 0.12], [3.05, 8.05, 1.26], [8.68, 6.6, 9.91], [4.86, 2.25, 3.86], [4.21, 10.8, 0.7], [10.04, 6.27, 6.77], [6.4, 4.96, 3.28], [2.02, 5.74, 6.15], [6.61, 0.75, 1.99]], "Zn": [[6.82, 5.45, 5.05], [4.85, 5.76, 2.54], [9.74, 4.93, 2.5], [0.8, 4.7, 4.83], [8.19, 8.35, 9.27], [1.8, 6.98, 2.61], [4.99, 7.2, 8.18], [4.2, 9.93, 9.84], [1.78, 10.03, 7.72], [3.74, 6.34, 5.41], [4.84, 7.8, 0.59], [7.47, 7.75, 2.93], [9.69, 7.06, 4.98], [10.64, 9.75, 3.95], [4.03, 3.45, 5.12]]}}, "density": {"method": "The volume that VASP's r²SCAN+rVV10 gave after the learned potential's quench.", "known_error": "It was 4% from the measured density (root mean square) in 45 oxide glasses and dense films.", "g_per_cm3": 6.52}, "thermal_conductivity": {"method": "Calculated by the harmonic theory of Allen and Feldman, in r²SCAN+rVV10 without spin, by our plane-wave PAW DFT code. That relaxed the cell's atoms again at its volume, to 0.003 eV/Å, and found its force constants by perturbation theory, at 500 eV and Γ. They were interpolated to 4×4×4 wavevectors, with the long-ranged forces of the Born charges. A mode's diffusivity sums its couplings to the others by the heat flux, and we gave that sum's delta function a Gaussian's standard deviation of 0.93 meV, which is four spacings of the lower half of the modes. The modes have Bose–Einstein statistics, and the structure is frozen at every temperature. Anharmonicity, the long free paths of sound waves, any electrons' heat and a film's interfaces are left out.", "known_error": "It usually reads low, and it failed its check on films. For about 55 bulk oxide glasses at room temperature, it gave a median 0.8 of the measured value, and 0.65 to 1.1 for eight in ten. About a quarter of those were measured as diffusivities, which we multiplied by our own heat capacities. For 19 oxide and nitride films the median was 0.8 too, but that range was 0.5 to 1.6, and it predicted the changes between one laboratory's films no better than assuming none. In–Zn and In–Ga–Zn oxides read 0.45 to 0.75, and no oxide of Hf or Zr could be checked. Other temperatures are nearly unchecked, and the cold values can be much lower still, as Si₃N₄'s was at 100 K.", "at_300_k_w_per_m_k": 0.822, "along_x_y_and_z_at_300_k_w_per_m_k": [0.815, 0.747, 0.903], "by_temperature_w_per_m_k": {"100 K": 0.485, "150 K": 0.625, "200 K": 0.717, "250 K": 0.78, "300 K": 0.822, "400 K": 0.872, "500 K": 0.898, "600 K": 0.914}}, "dielectric_response": {"method": "Perturbation theory in r²SCAN+rVV10 by our DFT code, on a shifted 2×2×2 mesh, with the ions' part from the harmonic modes at Γ. One soft mode can dominate that part in a cell.", "known_error": "These weren't themselves checked against measurements. In 356 oxide cells both constants were a median 2% above those of a method in VASP, whose static constant erred by about 25% against measured oxides. That one was 1.6 to 1.8 times too high for five of nine films with much La or Zr, and only 0.4 to 0.6 of the four highest measured constants, those of Nb₂O₅, SrTa₂O₆, LaLuO₃ and a bismuth borate.", "electronic_dielectric_constant": 4.53, "static_dielectric_constant": 24.8, "mean_born_charges_e": {"In": 3.22, "O": -2.14, "Zn": 2.13}}, "run_times": ["r²SCAN+rVV10 relaxation, perturbation theory with a field and Allen–Feldman sums in our DFT code (100 atoms): 761 s on 16 vCPUs (AMD EPYC)."]}